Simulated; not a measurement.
{"material": "amorphous SiO₂/largely crystalline HfO₂ with an oxide layer of 50% Lu and 50% Nb, at 3.6×10¹⁴ cations/cm²", "family": "thinner and thicker dipole layers between amorphous silica and largely crystalline hafnia", "design": {"dopant": "Lu", "codopant": "Nb", "share": 50, "cations": 4}, "added_cations_1e14_per_cm2": {"Lu": 1.81, "Nb": 1.81}, "method": "Learned potentials made this structure. NEP89 quenched the two films, and PET-MAD relaxed them, and then, with every mass set to 25 u, melted the middle of the stack at 5000 K, held it at 3200 K for 4.5 ps, cooled it to 1400 K in 9 ps and then to 100 K, and relaxed it. r²SCAN at 500 eV (PAW, Γ point, dipole correction) then relaxed it for up to 12 steps, towards 0.12 eV/Å. Atoms tagged 0 stayed where the potentials put them, and those tagged 2 moved as one body. The undoped stacks' and crystalline oxides' values were calculated beforehand in the DFT code, with the same PAW files. A threshold shift is the vacuum step of a blank, which is the same stack with a layer of HfO₂, less this stack's. The blank's layer has as many cations as this one. What HSE06 adds to the blank is taken from a blank with eight. No cell was tested for whether bonds still join the silica to the hafnia.", "check_against_measurements": "At this dose the method failed its check. With La, Al and Y, mean shifts from the blank were 0.165 V off, where predicting no shift gives 0.166, though the three came out in the measured order. From the stack with no layer, which wasn't the check's zero, they were 0.05 V off. The measured values were interpolated or scaled from other doses, and the other elements and quantities are unchecked at this one. No measured shift was compared for Lu. No measured shift was compared for Nb.", "limits": "There is no silicon channel, gate metal or fixed charge, and the layer was put at the interface by hand. The potentials have no explicit long-range electrostatics. PET-MAD's energies favour large dipoles more than r²SCAN's do, so it probably exaggerates differences between layers. The slab's free faces can set its gap. The melt's height is fixed by an assumed volume for each oxide, which the added thickness mostly repeats.", "note": "This is one small glass. Its step scatters from glass to glass by 0.6 to 1.2 V, depending on the layer, so only the mean of many is a prediction. A state's shares are as the DFT code divides it among the atoms, and another division would give other shares.", "zero_of_the_shifts": "The blank only adds HfO₂ to HfO₂, which should shift nothing, yet its vacuum step lies 0.21 ± 0.05 V from that of the stack with no layer, for an unknown cause. So the zero of these shifts is unsure by about that much, and those from the blank were mostly more negative than the measured ones. This layer's mean shift is negative from the blank and positive from the stack with no layer, so the calculation doesn't show which way it moves a threshold.", "threshold_shift_of_all_cells_V": {"mean": -0.045, "standard_error": 0.076, "cells": 127, "mean_from_the_stack_with_no_layer": 0.175}, "r2SCAN": {"vacuum_step_hafnia_less_silica_eV": -1.466, "slab_gap_eV": 2.998, "highest_filled_state_shares": {"O": 0.96, "Si": 0.0, "Hf": 0.04, "Lu": 0.0, "Nb": 0.0}, "lowest_empty_state_shares": {"O": 0.32, "Si": 0.01, "Hf": 0.04, "Lu": 0.0, "Nb": 0.63}, "threshold_shift_V": -0.387, "largest_force_left_eV_per_angstrom": 1.134, "dopants": {"Lu": {"effective_coordination_number": 4.71, "oxygen_bond_angstrom": 2.135, "share_of_its_oxygens_on_Si": 0.2, "share_of_its_oxygens_on_Hf": 0.7}, "Nb": {"effective_coordination_number": 3.65, "oxygen_bond_angstrom": 1.888, "share_of_its_oxygens_on_Si": 0.44, "share_of_its_oxygens_on_Hf": 0.67}}, "Si_O_Si_bridges": 42, "oxygens_on_one_Si": 12, "O_O_bonds": 0}, "structure_from_the_learned_potentials": {"cell_angstrom": [10.5, 10.5, 28.0], "elements": "O O O O Si O Si O O O O O Si O O Si Si Si O Si Si O O O Si O Si O O Si O O O Si O O O O O Si Si O O Si O O O O O Si Si O O O O O O Si Si O Si O O O Si Si O O Si O O Si O O Hf Hf O O O O O O O O O Hf Hf O Hf O Hf Hf Hf Hf O O Hf O Hf O O O O O O O O Hf Hf O Hf Hf Hf O O O Hf O O O O O O Hf O Hf O O O O O O Hf Hf O O O Hf O O O O Hf Hf O Lu Lu O O O O O O Nb O Nb", "tags": "101100001101111010111001000011101101111100010001011101000000111001010010112112121122211212111222212212111212222211222221211211111212212111122212111111111111", "positions_angstrom": [[4.343, 8.652, 9.672], [8.443, 6.073, 7.827], [7.187, 5.574, 12.058], [5.391, 9.658, 11.98], [9.724, 2.888, 8.308], [2.887, 0.908, 8.013], [4.263, 3.494, 6.98], [10.034, 6.24, 5.817], [0.892, 8.958, 10.139], [0.893, 7.696, 12.551], [4.219, 4.968, 6.314], [9.656, 5.364, 13.008], [3.478, 1.792, 9.285], [5.193, 6.194, 10.293], [1.051, 3.672, 12.034], [7.697, 0.242, 5.838], [1.367, 2.113, 11.687], [8.454, 5.959, 6.194], [9.339, 10.083, 13.927], [5.674, 7.813, 14.986], [6.212, 5.02, 10.789], [3.634, 6.554, 8.175], [2.22, 6.694, 6.011], [0.092, 1.276, 11.215], [1.938, 1.7, 6.926], [7.77, 4.581, 5.604], [6.352, 8.117, 6.098], [4.83, 7.526, 5.953], [7.307, 4.692, 9.615], [5.171, 9.87, 10.325], [8.467, 2.807, 11.846], [3.028, 2.708, 6.224], [8.919, 8.849, 9.024], [8.744, 5.363, 9.237], [8.655, 2.882, 7.121], [9.014, 1.905, 9.384], [10.268, 3.029, 14.231], [1.459, 5.146, 14.226], [2.474, 2.089, 10.525], [9.022, 1.605, 10.975], [7.491, 9.409, 8.481], [9.236, 10.458, 5.394], [0.541, 7.594, 7.912], [1.782, 8.212, 11.319], [6.641, 9.567, 5.366], [3.904, 3.24, 8.573], [10.012, 4.357, 8.943], [6.653, 9.81, 9.764], [6.643, 8.289, 7.68], [3.968, 7.061, 9.678], [8.669, 6.279, 12.056], [2.855, 9.259, 12.016], [7.672, 0.173, 7.472], [5.705, 7.996, 16.61], [0.144, 10.117, 7.679], [0.609, 8.67, 5.511], [5.844, 3.1, 6.81], [0.024, 8.908, 8.76], [0.727, 7.261, 6.311], [7.322, 1.73, 5.286], [0.366, 4.315, 13.346], [1.646, 1.371, 13.135], [4.33, 8.253, 14.109], [1.306, 0.767, 5.754], [0.179, 10.134, 6.049], [4.086, 9.47, 13.054], [0.671, 2.4, 7.727], [9.168, 6.304, 10.5], [3.73, 6.478, 6.578], [7.495, 7.1, 5.552], [4.602, 0.832, 9.958], [7.357, 3.101, 6.192], [6.974, 1.11, 13.699], [9.919, 8.966, 18.67], [7.384, 7.177, 22.286], [2.014, 5.287, 16.106], [2.641, 7.005, 10.626], [8.531, 1.927, 22.714], [7.35, 1.319, 18.216], [8.858, 3.678, 20.901], [7.999, 6.557, 17.956], [10.004, 1.78, 19.104], [3.281, 5.423, 22.712], [0.884, 3.674, 20.708], [0.845, 8.926, 22.667], [0.499, 3.617, 18.594], [5.626, 0.179, 18.423], [8.533, 8.925, 22.714], [3.755, 3.57, 18.374], [6.132, 3.679, 20.701], [6.457, 7.586, 18.422], [10.185, 8.17, 14.06], [9.081, 0.287, 18.173], [7.384, 3.677, 22.288], [3.287, 8.93, 22.71], [6.091, 8.928, 22.655], [4.723, 8.929, 21.181], [10.225, 5.495, 19.082], [9.975, 8.928, 21.192], [3.286, 1.928, 22.71], [4.012, 0.337, 13.876], [3.603, 3.677, 20.893], [8.263, 0.221, 11.444], [8.914, 3.633, 17.805], [2.161, 2.493, 18.443], [3.607, 7.178, 20.901], [0.463, 4.132, 16.585], [4.723, 1.929, 21.18], [7.387, 0.176, 22.287], [0.842, 1.929, 22.669], [9.974, 1.928, 21.193], [2.136, 3.676, 22.291], [3.888, 1.659, 15.297], [9.605, 1.141, 16.279], [8.856, 7.18, 20.896], [6.086, 5.428, 22.658], [2.136, 7.177, 22.292], [6.133, 7.176, 20.699], [0.886, 7.18, 20.707], [2.316, 5.023, 18.559], [3.606, 0.18, 20.894], [1.913, 1.409, 15.785], [6.777, 8.843, 14.362], [2.141, 0.177, 22.292], [1.523, 6.996, 17.274], [9.941, 7.114, 17.819], [4.768, 5.674, 19.078], [4.919, 1.991, 19.132], [1.089, 9.556, 14.779], [0.839, 5.432, 22.659], [3.416, 3.676, 16.287], [8.529, 5.43, 22.71], [4.72, 5.427, 21.183], [3.238, 6.844, 18.401], [6.09, 1.93, 22.654], [4.634, 8.78, 18.977], [7.425, 3.837, 15.172], [5.406, 4.596, 15.672], [9.848, 7.304, 15.796], [8.859, 0.177, 20.901], [0.885, 0.176, 20.712], [6.134, 0.176, 20.701], [9.122, 3.167, 15.932], [9.97, 5.43, 21.186], [8.64, 7.75, 12.738], [6.811, 3.211, 13.036], [7.161, 3.319, 18.831], [5.539, 3.749, 11.445], [4.985, 3.116, 14.399], [3.864, 6.114, 16.615], [7.292, 9.385, 18.418], [4.839, 0.729, 16.709], [5.912, 6.241, 14.703], [0.632, 0.808, 14.663], [5.744, 3.888, 17.468], [7.595, 10.063, 13.109]]}, "structure_after_r2SCAN": {"cell_angstrom": [10.5, 10.5, 28.0], "elements": "O O O O Si O Si O O O O O Si O O Si Si Si O Si Si O O O Si O Si O O Si O O O Si O O O O O Si Si O O Si O O O O O Si Si O O O O O O Si Si O Si O O O Si Si O O Si O O Si O O Hf Hf O O O O O O O O O Hf Hf O Hf O Hf Hf Hf Hf O O Hf O Hf O O O O O O O O Hf Hf O Hf Hf Hf O O O Hf O O O O O O Hf O Hf O O O O O O Hf Hf O O O Hf O O O O Hf Hf O Lu Lu O O O O O O Nb O Nb", "tags": "101100001101111010111001000011101101111100010001011101000000111001010010112112121122211212111222212212111212222211222221211211111212212111122212111111111111", "positions_angstrom": [[4.323, 8.766, 9.548], [8.443, 6.073, 7.827], [7.091, 5.708, 11.96], [5.36, 9.704, 11.91], [9.724, 2.888, 8.308], [2.887, 0.908, 8.013], [4.263, 3.494, 6.98], [10.034, 6.24, 5.817], [0.9, 9.064, 10.09], [0.86, 7.78, 12.402], [4.219, 4.968, 6.314], [9.532, 5.528, 12.956], [3.449, 1.818, 9.277], [5.245, 6.369, 10.199], [0.879, 3.911, 11.734], [7.697, 0.242, 5.838], [1.437, 2.374, 11.736], [8.454, 5.959, 6.194], [9.069, 10.177, 14.11], [5.449, 7.984, 14.858], [6.176, 5.134, 10.674], [3.634, 6.554, 8.175], [2.22, 6.694, 6.011], [0.132, 1.411, 11.728], [1.938, 1.7, 6.926], [7.77, 4.581, 5.604], [6.352, 8.117, 6.098], [4.83, 7.526, 5.953], [7.309, 4.723, 9.576], [5.166, 9.935, 10.263], [8.389, 2.856, 11.744], [3.028, 2.708, 6.224], [8.915, 8.837, 9.018], [8.757, 5.378, 9.23], [8.655, 2.882, 7.121], [9.29, 1.842, 9.48], [10.17, 3.236, 14.007], [1.44, 5.329, 13.904], [2.395, 2.126, 10.478], [9.113, 1.621, 11.071], [7.491, 9.409, 8.481], [9.236, 10.458, 5.394], [0.541, 7.594, 7.912], [1.805, 8.319, 11.228], [6.641, 9.567, 5.366], [3.904, 3.24, 8.573], [10.012, 4.357, 8.943], [6.673, 9.857, 9.764], [6.643, 8.289, 7.68], [3.982, 7.172, 9.615], [8.559, 6.416, 11.992], [2.805, 9.44, 11.862], [7.672, 0.173, 7.472], [5.278, 8.233, 16.495], [0.144, 10.117, 7.679], [0.609, 8.67, 5.511], [5.844, 3.1, 6.81], [0.024, 8.908, 8.76], [0.727, 7.261, 6.311], [7.322, 1.73, 5.286], [0.297, 4.518, 13.127], [1.924, 2.044, 13.244], [4.136, 8.325, 13.917], [1.306, 0.767, 5.754], [0.179, 10.134, 6.049], [4.012, 9.609, 12.928], [0.671, 2.4, 7.727], [9.14, 6.374, 10.463], [3.73, 6.478, 6.578], [7.495, 7.1, 5.552], [4.603, 0.911, 9.962], [7.357, 3.101, 6.192], [6.82, 1.212, 13.562], [9.773, 9.666, 18.432], [7.208, 7.887, 21.959], [1.618, 5.944, 15.792], [2.677, 7.107, 10.585], [8.356, 2.637, 22.387], [7.099, 2.001, 17.767], [8.682, 4.388, 20.574], [8.058, 7.491, 17.538], [9.7, 2.493, 18.784], [3.106, 6.133, 22.385], [0.708, 4.384, 20.382], [0.669, 9.636, 22.34], [0.247, 4.221, 18.256], [5.393, 0.856, 18.076], [8.357, 9.635, 22.388], [3.386, 3.931, 17.817], [5.957, 4.389, 20.375], [6.432, 8.204, 18.245], [10.206, 8.404, 13.846], [8.821, 0.912, 17.921], [7.208, 4.387, 21.961], [3.112, 9.64, 22.384], [5.916, 9.638, 22.329], [4.548, 9.639, 20.854], [10.108, 6.157, 18.747], [9.8, 9.637, 20.865], [3.111, 2.637, 22.383], [3.993, 0.426, 13.775], [3.428, 4.387, 20.566], [8.407, 0.204, 11.474], [8.62, 4.342, 17.429], [1.8, 2.958, 18.185], [3.432, 7.888, 20.574], [0.247, 4.554, 16.248], [4.547, 2.639, 20.854], [7.211, 0.886, 21.961], [0.667, 2.638, 22.342], [9.799, 2.638, 20.866], [1.961, 4.386, 21.964], [3.429, 2.025, 14.815], [9.349, 1.607, 16.013], [8.68, 7.89, 20.569], [5.911, 6.138, 22.331], [1.961, 7.887, 21.965], [5.958, 7.886, 20.373], [0.71, 7.89, 20.38], [2.234, 5.563, 17.901], [3.431, 0.89, 20.567], [1.51, 1.556, 15.696], [6.549, 9.046, 14.36], [1.966, 0.886, 21.966], [1.596, 7.87, 17.166], [10.041, 7.803, 17.676], [4.8, 6.486, 18.695], [4.741, 2.664, 18.825], [1.044, 9.948, 14.137], [0.664, 6.141, 22.333], [3.071, 4.006, 15.83], [8.354, 6.14, 22.384], [4.545, 6.136, 20.856], [3.5, 7.551, 17.604], [5.915, 2.64, 22.328], [4.558, 9.467, 18.64], [7.178, 4.054, 14.816], [5.038, 4.893, 15.21], [10.373, 7.321, 15.52], [8.684, 0.887, 20.575], [0.71, 0.886, 20.385], [5.959, 0.886, 20.374], [8.896, 3.615, 15.644], [9.795, 6.14, 20.86], [8.555, 7.91, 12.649], [6.64, 3.226, 12.842], [6.835, 3.968, 18.438], [5.431, 3.872, 11.239], [4.729, 3.329, 13.985], [3.604, 6.484, 15.857], [7.097, 10.076, 18.045], [4.372, 1.402, 16.484], [5.978, 6.507, 14.55], [0.356, 1.166, 14.426], [5.417, 4.465, 17.041], [7.45, 10.154, 13.079]]}, "run_times": ["melt and quench of 2 cells with the learned potential PET-MAD, 64 runs (156 atoms): 2,317 to 8,830 s each on 4 vCPUs (AMD EPYC, Intel Xeon).", "r²SCAN relaxation, 128 runs (156 atoms): 82 to 700 s each on 16 vCPUs (AMD EPYC, Intel Xeon).", "HSE06 single point, 4 runs (156 atoms): 394 to 645 s each on 16 vCPUs (AMD EPYC, Intel Xeon)."]}